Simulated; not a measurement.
{"molecule": "Y(EtCp)3", "what": "How tris(ethylcyclopentadienyl)yttrium ionises, takes up an electron and breaks into ions, in the gas", "formula": "C21H27Y", "ligands": {"EtCp": "ethylcyclopentadienyl"}, "about": "Each species is calculated as one molecule in vacuum, in its lowest form found. Molecules are chosen to fill series, and some have never been made.", "series": ["The ions of YX3, in the gas", "The ions of Y(EtCp)ₙ, in the gas", "Ions by the loss of X from YX3, in the gas", "Ions by the loss of EtCp from Y(EtCp)ₙ, in the gas"], "method": {"program": "PySCF 2.15.1, with density fitting. Our own code converges most of its orbitals, by direct minimisation, moves the atoms, and does some of its sums in a faster order.", "structures": "Relaxed in ωB97X-D3(BJ) and def2-TZVP (def2-SVP on C and H past 12 atoms), with core potentials beyond Kr, and with diffuse s and p functions for an anion. Differences of its forces gave the harmonic vibrations. Hirshfeld's charges and spins rest on spherical, spin-restricted Hartree–Fock atoms in their ground configurations, with fractional fillings.", "search": "A neutral's shapes, conformers and spins were searched with the learned potential OrbMol-v2, and then with DFT. Each ion was relaxed in its likely spins, first in def2-SVP, from the neutral's structure, from forms that the potential proposed and, with up to 8 atoms, from stretched and bent ones. It's the lowest form that any start reached, even if its bonds changed. Other isomers weren't searched for, and may lie lower.", "energies": "Differences of single points on those structures, with all electrons and scalar relativity (X2C), in x2c-TZVPPall with diffuse s, p and d functions (on H, x2c-TZVPall with a diffuse s). Each electronic state is the lowest found in ωB97X-D3(BJ), and the other methods start from it. Open shells are unrestricted, and so is a singlet where that was found to lower it. The main method is ωB97M-V, whose VV10 term is added after convergence, and B2GP-PLYP is a double hybrid. Each species has the spin that is lowest in ωB97M-V, unless all three other functionals put another lower. PBE0, and r²SCAN more so, tend to spread a hole or an extra electron too widely, which makes such ions too stable. An anion counts only if it holds its electron, in ωB97M-V and at its own structure, since the energy of one that doesn't depends on the basis.", "shared_terms": "Every method's value includes the same spin–orbit shift, from two-component X2C with Boettger's screening, in a split-valence basis, with 30% exact and 70% non-collinear Slater exchange, whose spin part is scaled where a transition metal's spin would otherwise change. In tests that scaling itself lowered a state by up to 0.14 eV (2% of an ionisation energy), and which states had it isn't recorded. The shift can also miss much of a degenerate level's lowering, which matters most in small radicals of heavy metals. Adiabatic values and thresholds are for 0 K, with the same unscaled zero-point energies. Vertical ones have none. An affinity is positive where the anion lies below the neutral.", "neutrals_whose_search_was_refined_in_PBE0-D3(BJ)_in_dft": ["Y(EtCp)3", "Y(EtCp)2", "EtCp"]}, "checks_against_measurements": ["On 24 measured vertical ionisation energies of transition metals' compounds (d⁰ and d¹⁰ halides and oxides, metallocenes and two carbonyls), ωB97M-V is off by a mean of 0.22 eV (2.3%), which passes the limit of 5% that was set beforehand, as do its trends. It had no case like this one, so this counts as unchecked.", "On 23 measured adiabatic ionisation energies of transition metals' compounds (small oxides, carbonyls, Cp compounds and three monofluorides), ωB97M-V is off by a mean of 0.22 eV (2.9%), which passes the limit of 5% that was set beforehand, as do its trends. It had no case like this one, so this counts as unchecked.", "On 36 measured adiabatic electron affinities of transition metals' compounds (mostly oxides and carbonyls, with only two halides), ωB97M-V is off by a mean of 0.20 eV (9.8%), which passes the limit of 12% that was set beforehand, as do its trends. It had no case like this one, so this counts as unchecked.", "On 14 measured vertical detachment energies (two thirds of them of metal halides' closed-shell anions), ωB97M-V is off by a mean of 0.13 eV (2.7%), but that is too few to judge. It gave no value for 1 more. Its mean signed error is -2.0%, and its largest is 0.22 eV. Its differences between related molecules are 17% off, and 5 of the 5 that are clearly not zero have the right sign. The other methods' mean errors are PBE0-D3(BJ) 11.1% on 14, r²SCAN-D4 15.0% on 14, B2GP-PLYP-D3(BJ) 5.4% on 14, CCSD(T) 1.2% on 14.", "On 16 measured thresholds of dissociative ionisation (of halomethanes, three hydrides and three carbonyls), ωB97M-V is off by a mean of 0.25 eV (2.1%), which passes the limit of 3% that was set beforehand, as do its trends. It had no case like this one, so this counts as unchecked.", "Vertical affinities and the other thresholds have no check of their own."], "check_of_the_search": "120 of these molecules, of up to 25 atoms, were drawn at random and calculated again from other starts, with twice the search. Of 63 main-group ones, 59 kept their ionisation energies and adiabatic affinity within 0.05 eV (about 0.5% of an ionisation energy), and in 1 a value changed by over 0.2 eV or only one search found the ion. Of 57 with a transition metal, 54 kept their ionisation energies and adiabatic affinity within 0.05 eV (about 0.5% of an ionisation energy), and in none a value changed by over 0.2 eV or only one search found the ion.", "check_in_a_second_code": "Psi4 1.11 repeated ωB97M-V's single points for 56 small molecules drawn at random, from its own first guess and with no search for the electronic state. Of 99 adiabatic ionisation energies and affinities, 88 agree within 0.02 eV (about 0.2% of an ionisation energy, or 1% of an affinity), and 9 differ by over 0.1 eV. In 8 of those Psi4's total energies are the higher, as they would be if it stopped in a higher state. The median difference is 0.3 meV. ", "doubts": ["Some of these results are doubtful; see the notes after them."], "ionisation": {"vertical_ionisation_energy": {"eV": {"ωB97M-V": 7.05, "PBE0-D3(BJ)": 6.66, "r²SCAN-D4": 6.51, "B2GP-PLYP-D3(BJ)": 6.76}, "agreement": "They agree on its sign, and span 0.54 eV (8% of ωB97M-V's).", "of_which_eV": {"spin–orbit": 0.0}}, "adiabatic_ionisation_energy": {"eV": {"ωB97M-V": 6.84, "PBE0-D3(BJ)": 6.57, "r²SCAN-D4": 6.44, "B2GP-PLYP-D3(BJ)": 6.73}, "agreement": "They agree on its sign, and span 0.40 eV (6% of ωB97M-V's).", "of_which_eV": {"zero-point": 0.0, "spin–orbit": 0.0}}, "the_ion's_relaxation_from_the_neutral's_structure_in_ωB97M-V_eV": -0.21, "the_orbital_that_is_emptied_in_ωB97M-V": {"percent_on": {"C 2p": 98}, "rms_radius_Å": 2.9, "without_that_electron_it_is_a": "doublet"}}, "attachment": {"adiabatic_electron_affinity": {"eV": {"ωB97M-V": 0.21, "PBE0-D3(BJ)": 0.31, "r²SCAN-D4": 0.44, "B2GP-PLYP-D3(BJ)": 0.24}, "agreement": "They agree on its sign, and span 0.23 eV (110% of ωB97M-V's).", "of_which_eV": {"zero-point": 0.11, "spin–orbit": 0.0}}, "anion's_vertical_detachment_energy": {"eV": {"ωB97M-V": 0.16, "PBE0-D3(BJ)": 0.26, "r²SCAN-D4": 0.37, "B2GP-PLYP-D3(BJ)": 0.2}, "agreement": "They agree on its sign, and span 0.21 eV (131% of ωB97M-V's).", "of_which_eV": {"spin–orbit": 0.0}}, "the_extra_electron's_orbital_in_the_relaxed_anion_in_ωB97M-V": {"percent_on": {"Y 4d": 52, "C 2p": 18, "Y 5s": 17, "beyond the free atoms' filled and partly filled shells": 12}, "rms_radius_Å": 2.3, "without_that_electron_it_is_a": "singlet"}, "notes": ["At the neutral's structure, Y(EtCp)3⁻ isn't bound in these calculations, so no vertical affinity is given."]}, "breaking": {"a_threshold_is": "The least energy that an electron has to bring, for two parts at rest in their lowest forms. An ion can appear later than that, since no barrier or rate of breaking is calculated, and attachment happens only at the molecule's resonances, which aren't calculated either. A negative threshold means that the step gives out energy. To break a bond into neutrals or an ion pair, an electron usually has to excite the molecule first, which can take several eV more than the energy given. Only the breaks that are listed were calculated, and another, such as one within a ligand or the loss of H2 or HX, may need less.", "breaks": [{"parts": [{"species": "Y(EtCp)2", "name": "bis(ethylcyclopentadienyl)yttrium", "spins": {"Y(EtCp)2": "doublet", "Y(EtCp)2⁺": "singlet", "Y(EtCp)2⁻": "singlet"}, "in_ωB97M-V_eV": {"adiabatic ionisation energy, to Y(EtCp)2⁺ (rearranged)": 4.19, "adiabatic electron affinity": 0.28}, "notes": ["Y(EtCp)2⁺ has 2 new Y–C contacts at a bonding distance (2.86 Å).", "In the search's def2-SVP, the lowest form with the neutral's bonds is a singlet 0.5 eV higher, which may not be a minimum."]}, {"species": "EtCp", "name": "ethylcyclopentadienyl radical", "spins": {"EtCp": "doublet", "EtCp⁺": "triplet", "EtCp⁻": "singlet"}, "in_ωB97M-V_eV": {"adiabatic ionisation energy": 7.92, "adiabatic electron affinity": 1.67}}], "thresholds": [{"bond dissociation energy at 0 K": "Y(EtCp)3 → Y(EtCp)2 + EtCp", "eV": {"ωB97M-V": 4.15, "PBE0-D3(BJ)": 3.9, "r²SCAN-D4": 3.82, "B2GP-PLYP-D3(BJ)": 4.26}, "agreement": "They agree on its sign, and span 0.44 eV (11% of ωB97M-V's).", "of_which_eV": {"zero-point": -0.14, "spin–orbit": 0.0}}, {"dissociative ionisation": "e⁻ + Y(EtCp)3 → Y(EtCp)2⁺ (rearranged) + EtCp + 2 e⁻", "eV": {"ωB97M-V": 8.34, "PBE0-D3(BJ)": 8.15, "r²SCAN-D4": 8.09, "B2GP-PLYP-D3(BJ)": 8.43}, "agreement": "They agree on its sign, and span 0.34 eV (4% of ωB97M-V's).", "of_which_eV": {"zero-point": -0.11, "spin–orbit": 0.0}, "dissociation_energy_of_Y(EtCp)3⁺_into_these_in_ωB97M-V_eV": 1.5}, {"dissociative ionisation": "e⁻ + Y(EtCp)3 → Y(EtCp)2 + EtCp⁺ + 2 e⁻", "eV": {"ωB97M-V": 12.07, "PBE0-D3(BJ)": 11.72, "r²SCAN-D4": 11.58, "B2GP-PLYP-D3(BJ)": 12.06}, "agreement": "They agree on its sign, and span 0.49 eV (4% of ωB97M-V's).", "of_which_eV": {"zero-point": -0.12, "spin–orbit": 0.0}, "dissociation_energy_of_Y(EtCp)3⁺_into_these_in_ωB97M-V_eV": 5.24}, {"dissociative attachment": "e⁻ + Y(EtCp)3 → Y(EtCp)2⁻ + EtCp", "eV": {"ωB97M-V": 3.87, "PBE0-D3(BJ)": 3.54, "r²SCAN-D4": 3.36, "B2GP-PLYP-D3(BJ)": 3.96}, "agreement": "They agree on its sign, and span 0.60 eV (16% of ωB97M-V's).", "of_which_eV": {"zero-point": -0.19, "spin–orbit": -0.01}, "dissociation_energy_of_Y(EtCp)3⁻_into_these_in_ωB97M-V_eV": 4.08}, {"dissociative attachment": "e⁻ + Y(EtCp)3 → Y(EtCp)2 + EtCp⁻", "eV": {"ωB97M-V": 2.49, "PBE0-D3(BJ)": 2.29, "r²SCAN-D4": 2.24, "B2GP-PLYP-D3(BJ)": 2.53}, "agreement": "They agree on its sign, and span 0.29 eV (12% of ωB97M-V's).", "of_which_eV": {"zero-point": -0.17, "spin–orbit": 0.0}, "dissociation_energy_of_Y(EtCp)3⁻_into_these_in_ωB97M-V_eV": 2.69}, {"ion pair": "e⁻ + Y(EtCp)3 → Y(EtCp)2⁺ (rearranged) + EtCp⁻ + e⁻", "eV": {"ωB97M-V": 6.68, "PBE0-D3(BJ)": 6.54, "r²SCAN-D4": 6.52, "B2GP-PLYP-D3(BJ)": 6.7}, "agreement": "They agree on its sign, and span 0.18 eV (3% of ωB97M-V's).", "of_which_eV": {"zero-point": -0.14, "spin–orbit": 0.0}}]}], "notes": ["In ωB97M-V the lowest dissociative ionisation here is e⁻ + Y(EtCp)3 → Y(EtCp)2⁺ (rearranged) + EtCp + 2 e⁻, at 8.34 eV. It's the lowest in the other methods too.", "Of the thresholds given, the lowest whose ion keeps its own bonds is e⁻ + Y(EtCp)3 → Y(EtCp)2 + EtCp⁺ + 2 e⁻, at 12.07 eV.", "In ωB97M-V the lowest dissociative attachment here is e⁻ + Y(EtCp)3 → Y(EtCp)2 + EtCp⁻, at 2.49 eV. It's the lowest in the other methods too."]}, "structures": [{"species": "Y(EtCp)3", "spin": "singlet", "in_ωB97X-D3(BJ)": {"parts": [{"part": "Y", "count": 1, "Hirshfeld_charge_e": 0.52}, {"part": "EtCp", "count": 2, "distances_Å": {"Y–C": [2.636, 2.641, 2.654, 2.678, 2.698]}, "Hirshfeld_charge_e": -0.18}, {"part": "EtCp", "count": 1, "distances_Å": {"Y–C": [2.631, 2.641, 2.656, 2.666, 2.695]}, "Hirshfeld_charge_e": -0.16}], "angles_degrees": {"EtCp–Y–EtCp": [120]}, "zero_point_energy_eV": 11.56, "atoms_Å": "Y 0.000 0.000 0.000; C 1.453 -0.783 -2.135; C 2.369 -0.650 -1.065; C 3.234 -1.746 -0.491; C 4.342 -2.182 -1.457; C 2.428 0.734 -0.733; C 1.543 1.437 -1.583; C 0.922 0.493 -2.439; H 1.189 -1.716 -2.632; H 2.616 -2.622 -0.226; H 3.690 -1.394 0.448; H 4.969 -2.974 -1.016; H 3.915 -2.568 -2.396; H 4.990 -1.330 -1.713; H 3.070 1.169 0.035; H 1.367 2.512 -1.585; H 0.194 0.716 -3.222; C -0.537 -2.535 -0.530; C -0.926 -2.374 0.829; C -0.349 -3.114 2.011; C -0.978 -4.501 2.188; C -2.058 -1.526 0.842; C -2.343 -1.130 -0.486; C -1.411 -1.775 -1.340; H 0.288 -3.159 -0.878; H 0.743 -3.220 1.892; H -0.506 -2.521 2.927; H -0.549 -5.028 3.056; H -2.066 -4.418 2.338; H -0.813 -5.121 1.294; H -2.602 -1.216 1.734; H -3.161 -0.479 -0.801; H -1.376 -1.692 -2.426; C 0.514 2.362 1.190; C 0.616 1.378 2.197; C 1.868 0.987 2.942; C 2.072 -0.528 3.009; C -0.690 0.841 2.396; C -1.577 1.489 1.507; C -0.827 2.414 0.737; H 1.343 2.961 0.814; H 2.735 1.460 2.453; H 1.836 1.396 3.967; H 2.095 -0.972 1.998; H 1.261 -1.018 3.567; H 3.023 -0.792 3.498; H -0.960 0.077 3.126; H -2.648 1.307 1.420; H -1.221 3.082 -0.031"}}, {"species": "Y(EtCp)3⁺", "spin": "doublet", "⟨S²⟩_in_ωB97M-V": 0.76, "starts_relaxed": {"by the learned potential": 36, "by DFT": 3}, "in_ωB97X-D3(BJ)": {"parts": [{"part": "Y", "count": 1, "Hirshfeld_charge_e": 0.49, "Hirshfeld_spin": -0.01}, {"part": "EtCp", "count": 1, "distances_Å": {"Y–C": [2.587, 2.59, 2.595, 2.596, 2.604]}, "Hirshfeld_charge_e": 0.07, "Hirshfeld_spin": 0.14}, {"part": "EtCp", "count": 1, "distances_Å": {"Y–C": [2.703, 2.715, 2.741, 2.75, 2.84]}, "Hirshfeld_charge_e": 0.35, "Hirshfeld_spin": 0.71}, {"part": "EtCp", "count": 1, "distances_Å": {"Y–C": [2.573, 2.578, 2.618, 2.62, 2.642]}, "Hirshfeld_charge_e": 0.09, "Hirshfeld_spin": 0.16}], "angles_degrees": {"EtCp–Y–EtCp": [117, 118, 126]}, "zero_point_energy_eV": 11.56, "atoms_Å": "Y 0.000 0.000 0.000; C 1.935 1.136 -1.304; C 0.827 1.106 -2.188; C 0.027 2.290 -2.671; C -1.468 2.143 -2.372; C 0.584 -0.254 -2.510; C 1.536 -1.059 -1.816; C 2.361 -0.198 -1.060; H 2.393 2.039 -0.900; H 0.175 2.419 -3.756; H 0.418 3.204 -2.198; H -2.036 3.031 -2.686; H -1.898 1.273 -2.893; H -1.654 2.020 -1.288; H -0.154 -0.607 -3.228; H 1.649 -2.141 -1.894; H 3.207 -0.499 -0.442; C -2.353 -1.179 -0.795; C -1.398 -2.189 -1.148; C -1.301 -2.879 -2.471; C -2.125 -4.179 -2.463; C -0.766 -2.631 0.077; C -1.404 -2.009 1.141; C -2.409 -1.101 0.595; H -3.011 -0.665 -1.497; H -1.675 -2.213 -3.264; H -0.251 -3.114 -2.700; H -2.059 -4.671 -3.445; H -1.754 -4.882 -1.703; H -3.186 -3.975 -2.253; H -0.004 -3.409 0.142; H -1.228 -2.198 2.199; H -3.116 -0.513 1.180; C 1.206 1.469 1.733; C 0.559 0.483 2.514; C 1.228 -0.603 3.320; C 2.180 -1.465 2.487; C -0.840 0.711 2.402; C -1.053 1.830 1.548; C 0.210 2.304 1.139; H 2.284 1.599 1.636; H 1.783 -0.145 4.155; H 0.453 -1.234 3.784; H 3.008 -0.866 2.078; H 1.657 -1.943 1.637; H 2.621 -2.275 3.086; H -1.608 0.179 2.964; H -2.019 2.275 1.303; H 0.397 3.175 0.511"}}, {"species": "Y(EtCp)3⁻", "spin": "doublet", "⟨S²⟩_in_ωB97M-V": 0.75, "starts_relaxed": {"by the learned potential": 36, "by DFT": 3}, "in_ωB97X-D3(BJ)": {"parts": [{"part": "Y", "count": 1, "Hirshfeld_charge_e": 0.39, "Hirshfeld_spin": 0.57}, {"part": "EtCp", "count": 3, "distances_Å": {"Y–C": [2.684, 2.692, 2.693, 2.707, 2.71]}, "Hirshfeld_charge_e": -0.46, "Hirshfeld_spin": 0.14}], "angles_degrees": {"EtCp–Y–EtCp": [120]}, "zero_point_energy_eV": 11.452, "atoms_Å": "Y 0.000 0.000 0.000; C 1.512 -0.789 -2.083; C 2.407 -0.669 -0.984; C 3.216 -1.778 -0.361; C 4.425 -2.189 -1.212; C 2.517 0.718 -0.693; C 1.677 1.435 -1.573; C 1.041 0.503 -2.432; H 1.224 -1.723 -2.565; H 2.578 -2.661 -0.188; H 3.564 -1.454 0.635; H 5.008 -2.995 -0.732; H 4.100 -2.545 -2.204; H 5.095 -1.328 -1.376; H 3.126 1.143 0.107; H 1.507 2.513 -1.566; H 0.342 0.741 -3.235; C -0.502 -2.618 -0.513; C -0.837 -2.416 0.853; C -0.224 -3.124 2.033; C -0.916 -4.456 2.354; C -1.993 -1.589 0.874; C -2.338 -1.249 -0.459; C -1.414 -1.899 -1.317; H 0.344 -3.209 -0.869; H 0.847 -3.308 1.837; H -0.263 -2.471 2.920; H -0.452 -4.960 3.221; H -1.983 -4.294 2.581; H -0.864 -5.139 1.490; H -2.514 -1.259 1.774; H -3.172 -0.619 -0.772; H -1.385 -1.814 -2.404; C 0.582 2.282 1.313; C 0.742 1.255 2.279; C 2.026 0.918 3.000; C 2.157 -0.547 3.414; C -0.554 0.736 2.548; C -1.491 1.424 1.745; C -0.790 2.377 0.962; H 1.392 2.886 0.900; H 2.877 1.191 2.353; H 2.119 1.557 3.900; H 2.073 -1.201 2.532; H 1.357 -0.837 4.115; H 3.123 -0.741 3.911; H -0.783 -0.077 3.239; H -2.562 1.223 1.693; H -1.231 3.075 0.249"}}], "notes_on_the_results": {"doubts": ["In ωB97M-V, Y(EtCp)2⁻ is a mixture of spins (⟨S²⟩ is 0.28, against 0.00 for a pure singlet), and no energy is corrected for that.", "The methods disagree on the spin of EtCp⁺: the singlet is lower in ωB97M-V, by up to 0.08 eV. The relaxed EtCp⁺ is taken as the triplet in every method.", "Y(EtCp)3⁻ holds its electron so weakly that more diffuse functions might bind it markedly more."]}, "run_times": ["ωB97X-D3(BJ) relaxations of a neutral species, with its vibrations, and its single points in four functionals and with spin–orbit coupling, and its ions at that structure, its Hartree–Fock orbitals and its dipole in small fields, in PySCF (49 atoms): 8,061 s on 32 vCPUs (AMD EPYC).", "search over the ions' shapes, conformers and spins, with the learned potential OrbMol-v2, 3 runs (16 to 49 atoms): 136 to 1,221 s each on 4 vCPUs (AMD EPYC).", "ωB97X-D3(BJ) relaxations of a cation, with its vibrations, and its single points in four functionals and with spin–orbit coupling, in PySCF (49 atoms): 11,587 s on 32 vCPUs (AMD EPYC).", "ωB97X-D3(BJ) relaxations of an anion, with its vibrations, and its single points in four functionals and with spin–orbit coupling, in PySCF (49 atoms): 11,882 s on 32 vCPUs (AMD EPYC).", "ωB97X-D3(BJ) relaxations of a neutral species, with its vibrations, and its single points in four functionals and with spin–orbit coupling, and its ions at that structure, its Hartree–Fock orbitals and its dipole in small fields, in PySCF (33 atoms): 9,695 s on 16 vCPUs (Intel Xeon).", "ωB97X-D3(BJ) relaxations of a cation, with its vibrations, and its single points in four functionals and with spin–orbit coupling, in PySCF (33 atoms): 3,496 s on 16 vCPUs (AMD EPYC).", "ωB97X-D3(BJ) relaxations of an anion, with its vibrations, and its single points in four functionals and with spin–orbit coupling, in PySCF (33 atoms): 7,199 s on 16 vCPUs (Intel Xeon).", "ωB97X-D3(BJ) relaxations of a neutral species, with its vibrations, and its single points in four functionals and with spin–orbit coupling, and its ions at that structure, its Hartree–Fock orbitals and its dipole in small fields, in PySCF (16 atoms): 939 s on 8 vCPUs (AMD EPYC).", "ωB97X-D3(BJ) relaxations of a cation, with its vibrations, and its single points in four functionals and with spin–orbit coupling, in PySCF (16 atoms): 622 s on 8 vCPUs (AMD EPYC).", "ωB97X-D3(BJ) relaxations of an anion, with its vibrations, and its single points in four functionals and with spin–orbit coupling, in PySCF (16 atoms): 391 s on 8 vCPUs (Intel Xeon)."]}